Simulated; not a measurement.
{"formula": "GaSb", "space_group": "F-43m", "property": "point defect", "of": {"defect": "Mg on Ga's site"}, "method": {"name": "r²SCAN+rVV10 supercell at one k-point, searched from several starting structures in PBEsol, corrected for its size, and set against HSE06's band edges, with the energies of the states that are stable or nearly so from a larger supercell of 128 atoms", "program": "VASP 6.6.1, with our DFT code for the band edges and the permittivity, and pydefect 0.10.1 for the correction", "known_error": "Twenty-four acceptors' levels were 0.26 eV from measured ones on average, and mostly too deep; formation energies were 0.5 eV off for Schottky and Frenkel pairs, nearly all in halides, and a like calculation of neutral oxygen vacancies was 0.8 eV off; those tests had no larger supercell, with which 21 acceptors' error fell from 0.22 to 0.16 eV."}, "notes": ["Only the nearest neighbours are listed, so longer bonds may be left out.", "The remaining notes are on the crystal's structure and ground state.", "Without spin–orbit coupling, a narrow gap in r²SCAN+rVV10 of a compound of Sb, Te, Hg or Tl can be too wide as well as too narrow.", "With spin–orbit coupling a gap in r²SCAN+rVV10 is usually too narrow, so it needn't be nearer the real one than the gap without."], "structure": {"cell": {"a": 6.104}, "sites": [["Ga", "4a", 0, 0, 0], ["Sb", "4c", 0.25, 0.25, 0.25]], "relaxed_in": "r²SCAN+rVV10", "starting_structure": "a calculated one from the Materials Project"}, "values": {"host_band_gap_eV": 0.87, "stable_charges": [0, -1], "transition_levels": [{"charges": "0/-1", "above_valence_band_eV": 0.02, "below_conduction_band_eV": 0.86, "kind": "shallow acceptor"}], "formation_energy_with_fermi_level_at_valence_band_top_eV": {"0": 0.78, "-1": 0.8}, "formation_energy_with_fermi_level_in_mid_gap_eV": 0.36, "growth_for_these_energies": {"favours_the_defect": "most", "chemical_potentials_from_elements_at_0_K_eV": {"Mg": -0.82, "Ga": -0.41}, "in_equilibrium_with": ["elemental Sb", "solid Mg₃Sb₂ from the Materials Project"]}}, "ground_state": {"method": "r²SCAN+rVV10", "program": "our DFT code", "energy_above_hull_meV_per_atom": 0, "magnetic_order": "none"}, "notes_on_the_results": {"notes": ["Charges from +1 to −1 were calculated, in a supercell of 54 atoms whose images lie 12.9 Å apart. There, at one mean-value k-point, away from Γ, VASP relaxed six defect structures with PBEsol, and then, with r²SCAN+rVV10, the best at each charge that the defect held. A relaxation stops, often at its first step in the second functional, once it is predicted to gain under 4 meV more in the first or 8 meV in the second, and that gain is counted. One that runs out of steps may have up to 50 meV left. The size correction (after Kumagai and Oba) uses a static permittivity of 16.2. Across a direct gap of only 0.52 eV that permittivity may be too large, and so the correction too small.", "Aligned by the mean electrostatic potential, HSE06's valence-band top lies 0.14 eV below r²SCAN+rVV10's, and its conduction-band bottom 0.23 eV above r²SCAN+rVV10's, whose gap is 0.50 eV with the supercell's settings. These values leave out spin–orbit coupling, which narrows the ground state's gap by 0.22 eV. Unless it is said below, a deep level stays put while those edges move, so its depth changes by that edge's shift.", "With r²SCAN+rVV10, VASP also relaxed the states that are stable or nearly so in a larger supercell, of 128 atoms whose images lie 17.3 Å apart, and corrected them likewise. That changed their energies by −0.03 eV at −1. The results include those changes, while the structures and any other state's energy are the first cell's. Counting from the valence-band top, the first cell alone gave (0/−1) shallow, about 0.016 eV from the valence-band top by a hydrogen-like model.", "The level (0/−1) is shallow: no deeper state of its hole was found by a search that began in PBEsol, and a hydrogen-like model with a calculated band mass of 0.31 free-electron masses binds it by roughly 0.016 eV.", "At a charge of −1, it has 4 Sb at 2.70 Å, where Ga had 4 Sb at 2.64 Å.", "With the Fermi level less than 0.08 eV below the conduction-band bottom its energy is below zero, so it would form until it had pushed the Fermi level back."]}, "run_times": {"this_property": ["Our DFT code, r²SCAN single point, 2 runs (2 atoms): 3 s (6×6×6 k-mesh) and 4 s (9×9×9 k-mesh) on 4 vCPUs (AMD EPYC).", "Our DFT code, r²SCAN single point with band energies, 3 runs (2 atoms, 7×7×7 k-mesh): from 3 s (bands at 9 k-points) to 5 s (bands at 83 k-points) on 4 vCPUs (AMD EPYC), summing to 12 s.", "Our DFT code, HSE06 single point with band energies (2 atoms, 7×7×7 k-mesh, bands at 3 k-points): 19 s on 16 vCPUs (AMD EPYC).", "Our DFT code, r²SCAN DFPT Γ-point phonons, permittivity and Born charges with their ground state (2 atoms, 9×9×9 k-mesh, 9×9×9 k-mesh for the density and further k-points of its own for the field's response): 13 s on 4 vCPUs (AMD EPYC).", "pydefect, finite-size charge corrections, 6 runs: 2 to 3 s each on 4 vCPUs (AMD EPYC), summing to 13 s.", "Its runs, timed or not, include those on the perfect crystal, and any on an element, but not those behind its hull of competing phases."]}}